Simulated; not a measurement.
{"formula": "Lu3ScO6", "space_group": "R-3", "property": "shifts of the vibrations at Γ with pressure", "method": {"name": "harmonic modes at Γ, from force constants by perturbation theory in r²SCAN, in cells with 2% less and more volume, with the shape and atoms relaxed", "program": "The DFT code, with our own scripts for the modes and their slopes", "known_error": "In our tests on 14 insulators without moments, half of 62 measured slopes, all under 10 cm⁻¹ per GPa, were met within 0.4, and nine in ten within 1.1."}, "notes": ["A Grüneisen parameter is −d ln ν/d ln V, and a slope is that times the frequency over the bulk modulus, both at zero pressure and 0 K.", "In our tests, two codes' Grüneisen parameters differed by up to 0.15 for lines above 170 cm⁻¹, and mostly by up to 0.4 for those from 90 to 150, and none under 90 was compared. For a line near 90 cm⁻¹ that pressure softens fast, they were −5.9 and −4.4.", "Polar modes are taken at their transverse frequencies.", "The remaining notes are on the crystal's structure and ground state.", "The gap in r²SCAN is typically 20 to 30% too narrow, by our tests."], "values": {"highest_mode_slope_cm-1_per_GPa": 5.0, "highest_mode_gruneisen_parameter": 1.26, "least_gruneisen_parameter_of_modes_from_50_cm-1": -0.3, "modes": [{"frequency_cm-1": 86, "symmetry": "Eu", "allowed_in": "infrared", "gruneisen_parameter": -0.3, "slope_cm-1_per_GPa": -0.1, "kinetic_energy_and_motion": "Lu 86%"}, {"frequency_cm-1": 98, "symmetry": "Au", "allowed_in": "infrared", "gruneisen_parameter": 0.4, "slope_cm-1_per_GPa": 0.2, "kinetic_energy_and_motion": "Lu 89%"}, {"frequency_cm-1": 113, "symmetry": "Ag", "allowed_in": "Raman", "gruneisen_parameter": 0.9, "slope_cm-1_per_GPa": 0.6, "kinetic_energy_and_motion": "Lu 98%"}, {"frequency_cm-1": 127, "symmetry": "Eg", "allowed_in": "Raman", "gruneisen_parameter": 1.2, "slope_cm-1_per_GPa": 0.9, "kinetic_energy_and_motion": "Lu 99%"}, {"frequency_cm-1": 131, "symmetry": "Eu", "allowed_in": "infrared", "gruneisen_parameter": 1.4, "slope_cm-1_per_GPa": 1.1, "kinetic_energy_and_motion": "Lu 86%"}, {"frequency_cm-1": 134, "symmetry": "Ag", "allowed_in": "Raman", "gruneisen_parameter": 1.2, "slope_cm-1_per_GPa": 1.0, "kinetic_energy_and_motion": "Lu 99%"}, {"frequency_cm-1": 144, "symmetry": "Au", "allowed_in": "infrared", "gruneisen_parameter": 1.4, "slope_cm-1_per_GPa": 1.2, "kinetic_energy_and_motion": "Lu 87%"}, {"frequency_cm-1": 154, "symmetry": "Eg", "allowed_in": "Raman", "gruneisen_parameter": 1.1, "slope_cm-1_per_GPa": 1.0, "kinetic_energy_and_motion": "Lu 97%"}, {"frequency_cm-1": 177, "symmetry": "Ag", "allowed_in": "Raman", "gruneisen_parameter": 1.1, "slope_cm-1_per_GPa": 1.2, "kinetic_energy_and_motion": "Lu 98%"}, {"frequency_cm-1": 194, "symmetry": "Eg", "allowed_in": "Raman", "gruneisen_parameter": 1.22, "slope_cm-1_per_GPa": 1.4, "kinetic_energy_and_motion": "Lu 98%"}, {"frequency_cm-1": 235, "symmetry": "Au", "allowed_in": "infrared", "gruneisen_parameter": 1.5, "slope_cm-1_per_GPa": 2.1, "kinetic_energy_and_motion": "Sc 83%"}, {"frequency_cm-1": 261, "symmetry": "Eu", "allowed_in": "infrared", "gruneisen_parameter": 1.62, "slope_cm-1_per_GPa": 2.5, "kinetic_energy_and_motion": "O 56%, Sc 26%, Lu 18%"}, {"frequency_cm-1": 271, "symmetry": "Au", "allowed_in": "infrared", "gruneisen_parameter": 0.84, "slope_cm-1_per_GPa": 1.4, "kinetic_energy_and_motion": "O 66%, Lu 22%"}, {"frequency_cm-1": 276, "symmetry": "Eu", "allowed_in": "infrared", "gruneisen_parameter": 1.52, "slope_cm-1_per_GPa": 2.5, "kinetic_energy_and_motion": "Sc 63%, O 24%"}, {"frequency_cm-1": 286, "symmetry": "Eg", "allowed_in": "Raman", "gruneisen_parameter": 1.19, "slope_cm-1_per_GPa": 2.0, "kinetic_energy_and_motion": "O 98%"}, {"frequency_cm-1": 306, "symmetry": "Eu", "allowed_in": "infrared", "gruneisen_parameter": 1.2, "slope_cm-1_per_GPa": 2.2, "kinetic_energy_and_motion": "O 75%"}, {"frequency_cm-1": 322, "symmetry": "Ag", "allowed_in": "Raman", "gruneisen_parameter": 1.22, "slope_cm-1_per_GPa": 2.3, "kinetic_energy_and_motion": "O 100%; stretches Lu–O"}, {"frequency_cm-1": 344, "symmetry": "Au", "allowed_in": "infrared", "gruneisen_parameter": 1.56, "slope_cm-1_per_GPa": 3.2, "kinetic_energy_and_motion": "O 69%, Sc 30%"}, {"frequency_cm-1": 344, "symmetry": "Eu", "allowed_in": "infrared", "gruneisen_parameter": 1.88, "slope_cm-1_per_GPa": 3.9, "kinetic_energy_and_motion": "O 56%, Sc 42%; stretches Sc–O"}, {"frequency_cm-1": 357, "symmetry": "Eg", "allowed_in": "Raman", "gruneisen_parameter": 1.61, "slope_cm-1_per_GPa": 3.4, "kinetic_energy_and_motion": "O 99%; stretches Lu–O"}, {"frequency_cm-1": 358, "symmetry": "Au", "allowed_in": "infrared", "gruneisen_parameter": 1.82, "slope_cm-1_per_GPa": 3.9, "kinetic_energy_and_motion": "O 92%; stretches Lu–O"}, {"frequency_cm-1": 372, "symmetry": "Au", "allowed_in": "infrared", "gruneisen_parameter": 2.04, "slope_cm-1_per_GPa": 4.5, "kinetic_energy_and_motion": "O 67%, Sc 31%; stretches Lu–O"}, {"frequency_cm-1": 382, "symmetry": "Eu", "allowed_in": "infrared", "gruneisen_parameter": 1.19, "slope_cm-1_per_GPa": 2.7, "kinetic_energy_and_motion": "O 88%; stretches Lu–O"}, {"frequency_cm-1": 391, "symmetry": "Eg", "allowed_in": "Raman", "gruneisen_parameter": 1.34, "slope_cm-1_per_GPa": 3.1, "kinetic_energy_and_motion": "O 99%; stretches Lu–O"}, {"frequency_cm-1": 393, "symmetry": "Ag", "allowed_in": "Raman", "gruneisen_parameter": 1.55, "slope_cm-1_per_GPa": 3.6, "kinetic_energy_and_motion": "O 99%; stretches Lu–O"}, {"frequency_cm-1": 399, "symmetry": "Ag", "allowed_in": "Raman", "gruneisen_parameter": 0.85, "slope_cm-1_per_GPa": 2.0, "kinetic_energy_and_motion": "O 98%"}, {"frequency_cm-1": 412, "symmetry": "Au", "allowed_in": "infrared", "gruneisen_parameter": 1.85, "slope_cm-1_per_GPa": 4.6, "kinetic_energy_and_motion": "O 88%; stretches Sc–O and Lu–O"}, {"frequency_cm-1": 420, "symmetry": "Eu", "allowed_in": "infrared", "gruneisen_parameter": 1.88, "slope_cm-1_per_GPa": 4.7, "kinetic_energy_and_motion": "O 81%, Sc 18%; stretches Lu–O"}, {"frequency_cm-1": 433, "symmetry": "Ag", "allowed_in": "Raman", "gruneisen_parameter": 1.65, "slope_cm-1_per_GPa": 4.3, "kinetic_energy_and_motion": "O 100%; stretches Lu–O"}, {"frequency_cm-1": 478, "symmetry": "Eg", "allowed_in": "Raman", "gruneisen_parameter": 1.59, "slope_cm-1_per_GPa": 4.5, "kinetic_energy_and_motion": "O 99%; stretches Lu–O"}, {"frequency_cm-1": 483, "symmetry": "Au", "allowed_in": "infrared", "gruneisen_parameter": 1.28, "slope_cm-1_per_GPa": 3.7, "kinetic_energy_and_motion": "O 87%; stretches Lu–O"}, {"frequency_cm-1": 498, "symmetry": "Eu", "allowed_in": "infrared", "gruneisen_parameter": 1.81, "slope_cm-1_per_GPa": 5.4, "kinetic_energy_and_motion": "O 97%; stretches Lu–O and Sc–O"}, {"frequency_cm-1": 519, "symmetry": "Eg", "allowed_in": "Raman", "gruneisen_parameter": 1.56, "slope_cm-1_per_GPa": 4.8, "kinetic_energy_and_motion": "O 100%; stretches Lu–O"}, {"frequency_cm-1": 569, "symmetry": "Au", "allowed_in": "infrared", "gruneisen_parameter": 1.3, "slope_cm-1_per_GPa": 4.4, "kinetic_energy_and_motion": "O 99%; stretches Lu–O"}, {"frequency_cm-1": 593, "symmetry": "Eu", "allowed_in": "infrared", "gruneisen_parameter": 1.28, "slope_cm-1_per_GPa": 4.5, "kinetic_energy_and_motion": "O 96%; stretches Lu–O"}, {"frequency_cm-1": 594, "symmetry": "Eg", "allowed_in": "Raman", "gruneisen_parameter": 1.33, "slope_cm-1_per_GPa": 4.7, "kinetic_energy_and_motion": "O 99%; stretches Lu–O"}, {"frequency_cm-1": 622, "symmetry": "Ag", "allowed_in": "Raman", "gruneisen_parameter": 1.33, "slope_cm-1_per_GPa": 5.0, "kinetic_energy_and_motion": "O 99%; stretches Lu–O and Sc–O"}, {"frequency_cm-1": 659, "symmetry": "Ag", "allowed_in": "Raman", "gruneisen_parameter": 1.26, "slope_cm-1_per_GPa": 5.0, "kinetic_energy_and_motion": "O 100%; stretches Lu–O and Sc–O"}], "bulk_modulus_GPa": 167, "percent_change_of_axes_for_1_percent_of_volume": {"a": 0.31, "c": 0.38}}, "structure": {"cell": {"a": 9.266, "c": 10.786}, "sites": [["Lu", "18f", 0.0411, 0.2666, 0.2062], ["Sc", "3a", 0, 0, 0], ["Sc", "3b", 0, 0, 0.5], ["O", "18f", 0.0258, 0.2112, 0.4024], ["O", "18f", 0.0279, 0.1865, 0.8771]], "relaxed_in": "r²SCAN", "starting_structure": "a guess, made by putting other elements into another crystal's structure, and relaxing or resizing it with learned potentials"}, "ground_state": {"method": "r²SCAN", "program": "dft", "energy_above_hull_meV_per_atom": 0, "magnetic_order": "none"}, "notes_on_the_results": {"notes": ["A separate calculation of its harmonic spectrum, by frozen waves, found no imaginary mode at its own wavevectors."]}, "run_times": {"this_property": ["r²SCAN relaxation in a fixed cell, 5 runs (20 atoms, 160 k-points): from 10 s (1 step) to 22 s (4 steps) on 16 vCPUs (AMD EPYC), summing to 76 s.", "r²SCAN DFPT Γ-point phonons with their ground state, 3 runs (20 atoms, 54 k-points): 42 to 50 s each on 16 vCPUs (AMD EPYC), summing to 2.3 min.", "Together these used 57 vCPU-minutes."]}}